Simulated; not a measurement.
{"formula": "Ca3CoRhO6", "space_group": "P-1", "property": "band gap", "method": {"name": "HSE06, without phonons or spin–orbit coupling", "program": "dft", "known_error": "In our tests on 44 magnetic insulators of 3d metals, HSE06 missed the measured gap, mostly an edge of absorption, by 0.7 eV on average, and was usually too wide."}, "notes": ["Whether the gap is direct is judged in the zone of the magnetic cell, which is twice as large as the crystal's primitive cell and folds its bands.", "An atomic sphere holds only a third to three quarters of a 4d or 5d ion's spin.", "The remaining notes are on the crystal's structure and ground state.", "r²SCAN+U can choose the wrong magnetic order, or give one to a crystal that really has none.", "With a U, an order of the d orbitals can distort a crystal far more than it really does."], "caution": "Some of these results are doubtful; see the notes after them.", "structure": {"cell": {"a": 6.339, "b": 6.419, "c": 6.425, "alpha": 91.47, "beta": 91.88, "gamma": 91.81}, "sites": [["Ca", "2i", 0.1174, 0.385, 0.7482], ["Ca", "2i", 0.2503, 0.8861, 0.6136], ["Ca", "2i", 0.383, 0.7523, 0.1144], ["Co", "2i", 0.2489, 0.2571, 0.2446], ["Rh", "1a", 0, 0, 0], ["Rh", "1h", 0.5, 0.5, 0.5], ["O", "2i", 0.0376, 0.7015, 0.9084], ["O", "2i", 0.0896, 0.9581, 0.2945], ["O", "2i", 0.2039, 0.5509, 0.4152], ["O", "2i", 0.2954, 0.0846, 0.9482], ["O", "2i", 0.4114, 0.2058, 0.5439], ["O", "2i", 0.4631, 0.592, 0.7981]], "relaxed_in": "r²SCAN+U (U = 2.3 eV on Co)", "starting_structure": "a calculated one from the Materials Project"}, "values": {"band_gap_eV": 1.61, "gap_type": "direct", "least_direct_gap_eV": 1.61, "sizes_of_the_largest_moments_within_atomic_spheres_μB": {"Co": 2.68, "Rh": 0.54}}, "measured": ["Measured on Ca3CoRhO6 (R-3c): ordered moment 3.7 μB (for Co, along c, ordered trigonal prismatic Co site, neutron diffraction)."], "ground_state": {"method": "r²SCAN+U", "program": "dft", "energy_above_hull_meV_per_atom": 20, "band_gap_eV": 0.34, "magnetic_order": "antiferromagnetic", "kind_of_order_is_decided_in_this_method": false}, "notes_on_the_results": {"notes": ["HSE06 can hold up moments and open a false gap in a compound of a 4d or 5d metal that is really a metal, as many ruthenates and molybdates are.", "The remaining notes are on the crystal's structure and ground state.", "The crystal's structure is within 0.1 Å of space group C2/c.", "The crystal's relaxation began in space group R-3c with 22 atoms in the primitive cell, and didn't keep that symmetry.", "The magnetic order is undecided, since the lowest states are too close to rank with confidence.", "The ground state leaves out spin–orbit coupling, which is strong on Rh, and can change or remove the moments, and with them the order and any gap."]}, "run_times": {"this_property": ["HSE06 single point with band energies (44 atoms, 18 k-points, bands at 5 k-points, spin-polarised): 2.8 min on 32 vCPUs (AMD EPYC)."]}}